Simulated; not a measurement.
{"title": "AlCl₃(g) + H* → AlCl₂* + HCl(g), at a surface N atom on H-covered AlN(000-1)", "sort": "exchange with a surface group", "process": "epitaxy on AlN from the vapour, or its doping, pretreatment or contamination", "equation": "AlCl₃(g) + H* → AlCl₂* + HCl(g)", "surface": "H-covered AlN(000-1): the face that ends in N. Three top atoms in four bear H. The site is a surface N atom. In the equation, * marks a group on the surface.", "molecules": ["aluminium trichloride"], "series": [{"series": "exchange with a surface group, as the reaction changes (crystal: AlN; face: (000-1); cover of the other sites: H; at a surface N atom, with one top atom in four uncovered)", "what_changes": "the reaction", "here": "AlCl₃(g) + H* → AlCl₂* + HCl(g)"}, {"series": "exchange with a surface group, as the crystal changes (reaction: AlCl₃(g) + H* → AlCl₂* + HCl(g); face: (000-1); cover of the other sites: H; at a surface N atom, with one top atom in four uncovered)", "what_changes": "the crystal", "here": "AlN"}, {"series": "exchange with a surface group, as the face changes (reaction: AlCl₃(g) + H* → AlCl₂* + HCl(g); crystal: AlN; cover of the other sites: H)", "what_changes": "the face", "here": "(000-1), at a surface N atom, with one top atom in four uncovered"}], "method": {"slab": "The slab has 8 atomic layers, and was built at the bulk's r²SCAN+rVV10 lattice constants. Its lowest two layers are held, as is the underside's ending of H on three dangling bonds in four and NH₃ on the fourth. The top's reconstruction and cover were chosen, and weren't tested against others. For this record DFT relaxed all but the 45 held atoms of the slab's 126 (Al₄₈N₅₁H₂₇), in a periodic cell of 10.75 by 10.75 Å at 120° (1.00 nm²) that is 25 Å high. Any DFT that went into making the slab beforehand, as for its lattice constants, was done in our DFT code, another plane-wave PAW code.", "dft": "Plane-wave PAW DFT in VASP 6.6.1, with a cutoff of 500 eV, a 2×2 mesh of k-points shifted from Γ by 0.5 and 0.5 of a step, Gaussian smearing of 0.02 eV and a dipole correction. Each gas is one molecule in a box, at the same cutoff. The PAW datasets are VASP's Al, Cl_h, H_GW and N_GW_new, whose projectors are applied in real space on slabs. Structures were converged on r²SCAN+rVV10's own forces, to 0.03 eV/Å unless a doubt says otherwise, by our optimiser, in which a learned potential only chooses the next point. Each energy is then a single point from a fresh start, with its total moment held at a whole number. Where a closed shell on a slab had orbitals that polarise easily, or a narrow gap, a start with opposed moments was tried too, and a triplet if that won, if the gap was narrow or, in r²SCAN+rVV10, if one atom had filled and empty levels close together. A molecule with a small gap was tried at other total moments. Other methods began from r²SCAN+rVV10's moments, and on a slab kept an open shell's total. The lowest state is given, and that search can miss a lower one. The values in HSE06-D3(BJ), rev-vdW-DF2 and RPBE are such single points on r²SCAN+rVV10's structures, and not those methods' own minima or saddles. RPBE has no dispersion term, so can put a state that dispersion binds, as it does a large adsorbed molecule, far too high. Short launches in RPBE start each run, seed its spins, and print the charges of r²SCAN+rVV10's orbitals, which they then hold still. Their energies and forces, of which VASP can warn, aren't used.", "search": "Paths were searched with the potential PET-MAD (PET-MAD-S 1.6, learned from r²SCAN without spin), with D3(BJ) added. From 1 choice of reacting atoms it relaxed 240 poses with the bonds half made, tried to climb from 5 of them to saddles, and drove the bonds from 78 other starts, and found 0 paths. A path, or another reaction altogether, may exist.", "zero_point_terms": "They are harmonic, from the vibrations of 9 atoms at and around the reacting bonds, with all the others held. Each is for r²SCAN+rVV10's own states, and needn't suit a method whose value is between others. DFT's are from central differences of 0.03 Å, which soften the turning of an X–H, so that a free H₂'s or HF's reads up to about 200i cm⁻¹. "}, "known_errors": ["This sort of step hasn't been checked against measurements. Where 17 of our saddles' energies from the gas were set against experiments, mostly for small molecules on silicon and metals, r²SCAN+rVV10 was off by 0.38 eV on average (70% of their mean size), and too low in 16. On the same structures the error was 0.30 eV (55%) in rev-vdW-DF2, 0.28 eV (51%) in RPBE. These checks, and any counts of repeated searches, are from calculations in our DFT code, another code. On our DFT code's structures for 81 cases, VASP's barriers and energies differed from that code's by a mean 0.016 eV in r²SCAN+rVV10 (1.4% of their mean size), by 0.009 eV or less in HSE06-D3(BJ) and RPBE (under 1%), and by 0.031 eV in rev-vdW-DF2 (3%). In the 38 quickest of 64 cases that were repeated whole, r²SCAN+rVV10's values differed by a median 0.013 eV (1%). But three of those searches ended with another path or site, and had values up to fourfold, or 1.5 eV, apart.", "In 94 random steps of this kind, a second search with two to four times the tries found a path more than 0.1 eV lower, or one with no barrier, in 6, where barriers averaged 1.0 eV. Six slower ones hadn't ended, and neither search can find a mechanism that wasn't among its routes.", "In our DFT code, a finer k-mesh moved barriers and reaction energies by under 0.01 eV on average (under 1%), and by 0.17 eV at most.", "Energies are electronic ones, extrapolated to no smearing, with no zero-point, thermal or entropy terms and no spin–orbit coupling. They hold for this slab and coverage, and the slab's size wasn't varied for this case."], "reacting_bonds": {"where_the_product's_search_began": "the molecule's Cl atom bonds to the surface group's H atom, and the rest of the molecule stays on the surface", "bonds_to_form": ["Cl128–H125"], "bonds_to_break": ["N5–H125"], "pairs_that_the_search_drew_together": ["Al127–N5"], "bonds_free_to_break_or_stay": ["Al127–Cl128"]}, "outcome": "No path for this step was found, so the barrier is unknown. One search ended thus: “The search with the potential found no path.” The product is the lowest that a separate search with the potential found, relaxed by DFT.", "values": [{"quantity": "barrier", "definition": "No path was found.", "eV": null}, {"quantity": "reaction energy", "definition": "The energy of the products apart less that of the reactants apart. It's negative where the step releases energy.", "eV": {"r²SCAN+rVV10": -0.52, "HSE06-D3(BJ)": -0.81, "rev-vdW-DF2": -0.53, "RPBE": 0.08}, "agreement": "The slab's 3 methods with dispersion agree on the sign, and span 0.29 eV, or 56% of r²SCAN+rVV10's value. RPBE, without dispersion, has the opposite sign to r²SCAN+rVV10.", "zero_point_term_to_add_eV": {"r²SCAN+rVV10": -0.12}}], "notes": ["HSE06-D3(BJ)'s exact exchange is on VASP's coarser grid (PRECFOCK = Fast). "], "states": {"about": "All of these are r²SCAN+rVV10's, unless a key names another method. An atom's number is its place in the cell, and a bonded neighbour is any atom within about 1.3 times the sum of the covalent radii, which at a saddle can be a mere contact. Stiff vibrations are the harmonic ones above 1300 cm⁻¹, of the atoms around the reacting bonds alone. A slab's gap and edges are those of the whole thin slab at its k-points, surface states and underside included, so they aren't the material's own. Those points omit Γ, so they can overstate even the slab's gap, and serve only to compare states. Where a molecule has no bound empty level, its LUMO is a state of its box. The dipole is the whole cell's, and is positive where its positive end is on top. Bader's charges are from VASP's smooth valence density, in basins that critic2 found, and in tests lay up to 0.23 e from those of our DFT code (about 6% of Si's, and 10% of H's). ", "in_order": [{"state": "the surface before the step", "is": "a minimum", "lengths_Å": {"N5–H125": 1.02}, "stiff_vibrations_per_cm": [3414], "bonded_neighbours_Å": {"N5": "H125 1.02, Al18 1.89, Al19 1.91, Al15 1.91", "H125": "N5 1.02"}, "bader_charges_e": {"N5": -2.04, "H125": 0.41}, "gap_eV": {"r²SCAN+rVV10": 3.58, "HSE06-D3(BJ)": 4.09}, "band_edges_from_the_vacuum_eV": {"r²SCAN+rVV10": {"highest_filled": -4.28, "lowest_empty": -0.7}, "HSE06-D3(BJ)": {"highest_filled": -4.76, "lowest_empty": -0.67}}, "dipole_e_Å": 1.01}, {"state": "the arriving gas", "is": "a molecule of AlCl₃", "lengths_Å": {"Al127–Cl128": 2.06}, "bonded_neighbours_Å": {"Al127": "Cl129 2.06, Cl128 2.06, Cl130 2.06", "Cl128": "Al127 2.06"}, "bader_charges_e": {"Al127": 2.36, "Cl128": -0.79}, "homo_lumo_gap_eV": {"r²SCAN+rVV10": 6.51, "HSE06-D3(BJ)": 7.16}}, {"state": "the surface after the step", "is": "a minimum", "lengths_Å": {"Al127–N5": 1.95}, "bonded_neighbours_Å": {"N5": "Al19 1.89, Al18 1.89, Al127 1.95, Al15 1.95", "Al127": "N5 1.95, N10 1.96, Cl130 2.15, Cl129 2.17"}, "bader_charges_e": {"N5": -2.4, "Al127": 2.39}, "gap_eV": {"r²SCAN+rVV10": 4.15, "HSE06-D3(BJ)": 4.75}, "band_edges_from_the_vacuum_eV": {"r²SCAN+rVV10": {"highest_filled": -5.76, "lowest_empty": -1.61}, "HSE06-D3(BJ)": {"highest_filled": -6.31, "lowest_empty": -1.56}}, "dipole_e_Å": 0.13, "other_bonds_since_the_reactants": "N10–Al127 formed"}, {"state": "the leaving gas", "is": "a molecule of HCl", "lengths_Å": {"Cl128–H125": 1.28}, "stiff_vibrations_per_cm": [2972], "bonded_neighbours_Å": {"H125": "Cl128 1.28", "Cl128": "H125 1.28"}, "bader_charges_e": {"H125": 0.29, "Cl128": -0.29}, "homo_lumo_gap_eV": {"r²SCAN+rVV10": 7.8, "HSE06-D3(BJ)": 8.31}}]}, "structures": {"about": "Positions in Å of the reacting groups and the atoms that hold them, with the vacuum along +z. The slab is periodic in its plane, so two bonded atoms may be printed a cell apart. The minima and saddles are r²SCAN+rVV10's.", "the surface before the step": "N5 1.79 3.10 16.33; N10 1.79 6.21 16.31; Al15 0.93 1.49 15.76; Al18 3.58 3.10 15.73; Al19 0.93 4.71 15.76; H125 1.81 3.10 17.35", "the surface after the step": "N5 1.80 3.27 16.45; N10 1.80 6.05 16.44; Al15 0.97 1.59 15.88; Al18 3.55 3.11 15.75; Al19 0.85 4.64 15.57; Al127 1.90 4.66 17.82; Cl129 0.21 4.70 19.17; Cl130 3.54 4.71 19.22"}, "run_times": ["relaxations with the learned potential PET-MAD and D3(BJ) (126 atoms): 33 s on 8 vCPUs (AMD EPYC).", "search for the step's paths with the learned potential PET-MAD and D3(BJ), 2 runs (130 atoms): 5,031 to 12,269 s each on 16 vCPUs (AMD EPYC).", "search for the lowest product with the learned potential PET-MAD and D3(BJ) (130 atoms): 386 s on 16 vCPUs (AMD EPYC).", "r²SCAN+rVV10 relaxation in VASP, with the learned potential PET-MAD choosing the steps, 2 runs (126 to 128 atoms): 292 s each on 32 vCPUs (AMD EPYC).", "r²SCAN+rVV10 single point in VASP, after a rough start in RPBE, 2 runs (126 to 128 atoms): 343 to 360 s each on 32 vCPUs (AMD EPYC, Intel Xeon).", "r²SCAN+rVV10 relaxation of a molecule in VASP, with the learned potential PET-MAD choosing the steps, 2 runs (2 to 4 atoms): 60 to 204 s each on 8 vCPUs (AMD EPYC).", "r²SCAN+rVV10 single point of a molecule in VASP, after a rough start in RPBE, 2 runs (2 to 4 atoms): 111 to 119 s each on 8 vCPUs (AMD EPYC).", "rev-vdW-DF2 single point of a molecule in VASP, after a rough start in RPBE, 2 runs (2 to 4 atoms): 35 to 43 s each on 8 vCPUs (AMD EPYC).", "RPBE single point of a molecule in VASP, after a rough start in RPBE, 2 runs (2 to 4 atoms): 18 to 27 s each on 8 vCPUs (AMD EPYC, Intel Xeon).", "HSE06-D3(BJ) single point of a molecule in VASP, after a rough start in RPBE, 2 runs (2 to 4 atoms): 28 to 38 s each on 8 vCPUs (AMD EPYC).", "rev-vdW-DF2 single point in VASP, after a rough start in RPBE, 2 runs (126 to 128 atoms): 243 to 316 s each on 16 vCPUs (AMD EPYC, Intel Xeon).", "RPBE single point in VASP, after a rough start in RPBE, 2 runs (126 to 128 atoms): 205 to 290 s each on 16 vCPUs (Intel Xeon).", "HSE06-D3(BJ) single point in VASP, after a rough start in RPBE, 2 runs (126 to 128 atoms): 1,586 to 2,817 s each on 32 vCPUs (AMD EPYC).", "r²SCAN+rVV10 force constants by finite differences in VASP, 2 runs (126 to 128 atoms): 2,579 to 5,063 s each on 32 vCPUs (AMD EPYC).", "r²SCAN+rVV10 force constants by finite differences in VASP, 2 runs (2 to 4 atoms): 338 to 644 s each on 8 vCPUs (AMD EPYC)."]}